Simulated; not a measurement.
{"formula": "BiRhS", "space_group": "P2_13", "property": "shifts of the vibrations at Γ with pressure", "method": {"name": "harmonic modes at Γ, from force constants by perturbation theory in r²SCAN, in cells with 2% less and more volume, with the shape and atoms relaxed", "program": "The DFT code, with our own scripts for the modes and their slopes", "known_error": "In our tests on 14 insulators without moments, half of 62 measured slopes, all under 10 cm⁻¹ per GPa, were met within 0.4, and nine in ten within 1.1."}, "notes": ["A Grüneisen parameter is −d ln ν/d ln V, and a slope is that times the frequency over the bulk modulus, both at zero pressure and 0 K.", "In our tests, two codes' Grüneisen parameters differed by up to 0.15 for lines above 170 cm⁻¹, and mostly by up to 0.4 for those from 90 to 150, and none under 90 was compared. For a line near 90 cm⁻¹ that pressure softens fast, they were −5.9 and −4.4.", "Polar modes are taken at their transverse frequencies.", "The vibrations are calculated without spin–orbit coupling, which can shift them with such heavy atoms.", "The remaining notes are on the crystal's structure and ground state.", "Without spin–orbit coupling, the gap in r²SCAN of a compound of Pb, Bi or Po can be far wider than the real one, as it is in PbTe and Bi₂Te₃.", "With spin–orbit coupling a gap in r²SCAN is usually too narrow, so it needn't be nearer the real one than the gap without."], "structure": {"cell": {"a": 6.183}, "sites": [["Bi", "4a", 0.3723, 0.3723, 0.3723], ["Rh", "4a", 0.0205, 0.0205, 0.0205], ["S", "4a", 0.6185, 0.6185, 0.6185]], "relaxed_in": "r²SCAN", "starting_structure": "a calculated one from the Materials Project"}, "values": {"highest_mode_slope_cm-1_per_GPa": 3.1, "highest_mode_gruneisen_parameter": 1.19, "least_gruneisen_parameter_of_modes_from_50_cm-1": 0.7, "modes": [{"frequency_cm-1": 82, "symmetry": "A", "allowed_in": "Raman", "gruneisen_parameter": 0.8, "slope_cm-1_per_GPa": 0.6, "kinetic_energy_and_motion": "Bi 90%"}, {"frequency_cm-1": 91, "symmetry": "T", "allowed_in": "Raman and infrared", "gruneisen_parameter": 0.7, "slope_cm-1_per_GPa": 0.6, "kinetic_energy_and_motion": "Bi 75%, Rh 20%"}, {"frequency_cm-1": 95, "symmetry": "E", "allowed_in": "Raman", "gruneisen_parameter": 1.2, "slope_cm-1_per_GPa": 0.9, "kinetic_energy_and_motion": "Bi 79%, Rh 20%"}, {"frequency_cm-1": 119, "symmetry": "T", "allowed_in": "Raman and infrared", "gruneisen_parameter": 1.1, "slope_cm-1_per_GPa": 1.1, "kinetic_energy_and_motion": "Bi 92%"}, {"frequency_cm-1": 167, "symmetry": "A", "allowed_in": "Raman", "gruneisen_parameter": 1.5, "slope_cm-1_per_GPa": 2.1, "kinetic_energy_and_motion": "Rh 92%"}, {"frequency_cm-1": 169, "symmetry": "T", "allowed_in": "Raman and infrared", "gruneisen_parameter": 1.8, "slope_cm-1_per_GPa": 2.5, "kinetic_energy_and_motion": "Rh 76%, Bi 17%"}, {"frequency_cm-1": 178, "symmetry": "T", "allowed_in": "Raman and infrared", "gruneisen_parameter": 1.56, "slope_cm-1_per_GPa": 2.3, "kinetic_energy_and_motion": "Rh 63%, Bi 29%"}, {"frequency_cm-1": 180, "symmetry": "E", "allowed_in": "Raman", "gruneisen_parameter": 1.57, "slope_cm-1_per_GPa": 2.4, "kinetic_energy_and_motion": "Rh 68%, Bi 21%"}, {"frequency_cm-1": 192, "symmetry": "T", "allowed_in": "Raman and infrared", "gruneisen_parameter": 2.03, "slope_cm-1_per_GPa": 3.3, "kinetic_energy_and_motion": "Rh 76%, Bi 22%"}, {"frequency_cm-1": 266, "symmetry": "E", "allowed_in": "Raman", "gruneisen_parameter": 2.61, "slope_cm-1_per_GPa": 5.8, "kinetic_energy_and_motion": "S 88%; stretches Rh–S"}, {"frequency_cm-1": 277, "symmetry": "T", "allowed_in": "Raman and infrared", "gruneisen_parameter": 2.16, "slope_cm-1_per_GPa": 5.0, "kinetic_energy_and_motion": "S 90%; stretches Rh–S"}, {"frequency_cm-1": 285, "symmetry": "T", "allowed_in": "Raman and infrared", "gruneisen_parameter": 2.4, "slope_cm-1_per_GPa": 5.7, "kinetic_energy_and_motion": "S 86%; stretches Rh–S"}, {"frequency_cm-1": 295, "symmetry": "A", "allowed_in": "Raman", "gruneisen_parameter": 1.09, "slope_cm-1_per_GPa": 2.7, "kinetic_energy_and_motion": "S 96%; stretches Bi–S"}, {"frequency_cm-1": 312, "symmetry": "T", "allowed_in": "Raman and infrared", "gruneisen_parameter": 1.19, "slope_cm-1_per_GPa": 3.1, "kinetic_energy_and_motion": "S 92%; stretches Bi–S"}], "bulk_modulus_GPa": 119}, "ground_state": {"method": "r²SCAN", "program": "dft", "energy_above_hull_meV_per_atom": 0, "magnetic_order": "none"}, "notes_on_the_results": {"notes": ["A separate calculation of its harmonic spectrum, by frozen waves, found no imaginary mode at its own wavevectors."]}, "run_times": {"this_property": ["r²SCAN relaxation in a fixed cell, 3 runs (12 atoms, 250 k-points): from 9 s (1 step) to 15 s (4 steps) on 16 vCPUs (AMD EPYC), summing to 38 s.", "r²SCAN DFPT Γ-point phonons with their ground state, 3 runs (12 atoms, 5×5×5 k-mesh): 37 to 45 s each on 16 vCPUs (AMD EPYC), summing to 2.1 min.", "Together these used 43 vCPU-minutes."]}}